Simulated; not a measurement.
{"formula": "AgBiGe2O6", "space_group": "C2/c", "property": "refractive index and optical absorption", "method": {"name": "r²SCAN by independent particles, moved to HSE06's gap, without excitons, local fields, phonons or spin–orbit coupling", "program": "dft", "known_error": "In our tests on 54 crystals with direct gaps over 1.2 eV, it missed the refractive index measured below the gap by 3% on average, while Abbe numbers were about a quarter too high, and absorption near the edge was often only half the measured."}, "notes": ["If p, d or f levels of Bi form a band edge, spin–orbit coupling mixes them, which can brighten a weak or forbidden transition, though not one that parity forbids, and can shrink the spread between polarisations.", "The onsets share the error of HSE06's gap. In our tests on 56 compounds of Tl, Pb or Bi, HSE06 without spin–orbit coupling missed the measured gap by 0.5 eV on average, and was usually too wide.", "Coordinates of k are in the reciprocal axes of the conventional cell.", "The remaining notes are on the crystal's structure and ground state.", "r²SCAN puts Cu's and Ag's filled d levels too high, so such a compound's gap is typically 0.8 to 1.5 eV too narrow, and can close.", "With spin–orbit coupling a gap in r²SCAN is usually too narrow, so it needn't be nearer the real one than the gap without."], "caution": "Some of these results are doubtful; see the notes after them.", "structure": {"cell": {"a": 10.619, "b": 10.027, "c": 5.637, "beta": 106.53}, "sites": [["Ag", "4e", 0, 0.1983, 0.25], ["Bi", "4e", 0, 0.6199, 0.25], ["Ge", "8f", 0.2042, 0.0792, 0.7424], ["O", "8f", 0.1245, 0.4302, 0.1581], ["O", "8f", 0.1372, 0.2335, 0.6386], ["O", "8f", 0.1418, 0.0345, 0.9934]], "relaxed_in": "r²SCAN", "starting_structure": "a calculated one from the Alexandria database"}, "values": {"refractive_index_at_long_wavelengths": 2.0, "electronic_permittivity": 3.99, "refractive_index_at_589_nm": 2.05, "refractive_index_at_589_nm_by_polarisation": {"at 5° from a": 2.04, "nearly perpendicular to the ab plane": 2.05, "along b": 2.07}, "birefringence_at_long_wavelengths": 0.018, "birefringence_at_589_nm": 0.021, "abbe_number": 24, "onset_of_direct_absorption_at_1_per_μm_eV": 3.96, "onset_above_band_gap_eV": 0.17, "onset_of_direct_absorption_at_10_per_μm_eV": 4.42, "direct_absorption_at_589_nm_per_μm": 0, "efficiency_of_an_ideal_solar_cell_0.5_μm_thick_by_direct_absorption_percent": 0.0}, "ground_state": {"method": "r²SCAN", "program": "dft", "energy_above_hull_meV_per_atom": 61, "magnetic_order": "none"}, "notes_on_the_results": {"notes": ["Every transition is moved up by 0.96 eV, which makes the least direct gap 3.90 eV, as in HSE06. The band gap in HSE06 is 3.79 eV, and without phonons nothing is absorbed between the two.", "The transition across r²SCAN's least direct gap, at a point near k = (0.42, 0, −0.04), is weak: its Kane energy 2|p|²/m is 0.09 eV, as a mean over polarisations. The first transition at that point whose mean Kane energy is 1 eV or more lies 2.15 eV higher.", "Some polarisation reaches 1 per μm at 3.91 eV, and at 4.14 eV all of them do, a spread of 0.23 eV. The first polarisation lies along b and the last at 35° from a, 90° apart.", "Up to 11 eV, the mean ε₂, smoothed, has peaks of 4.2 at 7.4 eV and 3.3 at 9.6 eV.", "Spin–orbit coupling, which is left out, narrows the least direct gap by 0.34 eV, and may move the onsets by as much."]}, "run_times": {"this_property": ["HSE06 single point with band energies (20 atoms, 36 k-points, bands at 6 k-points): 63 s on 16 vCPUs (AMD EPYC).", "r²SCAN single point with independent-particle optics, 2 runs (20 atoms, 60 k-points): 38 s (1 k-point for the optics, 32 empty bands) and 9.8 min (62 empty bands) on 4 vCPUs (AMD EPYC).", "Together these used 58 vCPU-minutes."]}}